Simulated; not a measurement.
{"material": "amorphous Si₇₁Li₂₉ oxide", "nominal_atomic_percent": {"Li": 11.31, "O": 61.01, "Si": 27.68}, "how_its_cells_were_made": "The learned potential PET-MAD-S 1.6 cooled 6 melts of about 100 atoms (starting temperature 4100 to 4400 K) at 110 to 120 K/ps, with its pressure corrected to DFT's, to 45% of their starting temperature, and then to 300 K in a few ps. VASP, in r²SCAN+rVV10 without spin, then relaxed each glass's atoms and volume at 0 K. Springs kept the hot anions from pairing. So fast a quench leaves more disorder than a real glass has, and the composition may really crystallise or unmix.", "cell": "Number 5 of 6. One cell's values scatter about the glass's.", "atoms_in_the_cell": {"Li": 10, "O": 59, "Si": 27}, "structure": {"method": "A learned potential's quench, last relaxed in r²SCAN+rVV10 by our DFT code.", "cubic_cell_side_angstrom": 10.731, "positions_angstrom": {"Li": [[8.25, 2.44, 4.54], [2.19, 9.39, 1.33], [7.22, 4.55, 5.55], [2.82, 1.62, 0.66], [1.28, 9.85, 5.47], [2.91, 7.29, 5.29], [0.54, 7.25, 6.32], [1.74, 8.74, 8.02], [1.54, 1.51, 7.99], [5.35, 3.39, 9.77]], "O": [[9.48, 1.78, 1.71], [1.39, 0.98, 6.14], [7.09, 4.45, 10.08], [7.4, 4.36, 7.56], [1.18, 7.51, 4.62], [8.67, 6.54, 9.92], [8.33, 4.78, 1.66], [3.55, 3.01, 10.23], [5.11, 7.8, 3.77], [10.23, 1.32, 9.85], [7.4, 8.84, 4.31], [1.21, 3.38, 8.8], [10.65, 3.12, 6.54], [7.08, 8.86, 10.2], [5.38, 2.0, 2.53], [9.02, 10.41, 5.68], [0.53, 3.82, 2.3], [1.8, 4.84, 0.23], [3.33, 5.28, 5.99], [7.39, 6.4, 3.3], [6.36, 10.49, 1.5], [3.43, 1.23, 8.41], [8.56, 4.23, 4.25], [2.98, 9.26, 2.93], [10.67, 1.95, 4.1], [3.14, 5.13, 8.67], [0.23, 9.02, 6.91], [10.04, 6.2, 3.22], [4.6, 3.99, 4.13], [5.84, 8.65, 7.16], [4.0, 2.79, 6.42], [1.06, 1.4, 1.51], [3.57, 9.48, 8.19], [9.6, 9.72, 3.21], [2.61, 10.54, 10.52], [5.06, 0.31, 6.66], [8.47, 8.13, 6.91], [2.03, 3.28, 4.84], [7.72, 0.68, 10.23], [5.22, 10.69, 9.87], [6.58, 6.63, 0.73], [8.69, 8.09, 1.33], [6.92, 6.53, 8.31], [2.52, 7.36, 7.18], [3.73, 9.11, 5.5], [9.09, 10.23, 8.32], [8.45, 2.02, 8.06], [9.56, 4.7, 8.58], [6.96, 2.54, 5.82], [5.84, 2.33, 8.22], [6.64, 6.69, 5.68], [3.16, 3.54, 2.1], [0.93, 5.41, 7.2], [5.65, 4.37, 1.6], [5.16, 10.49, 3.84], [10.31, 10.04, 0.71], [0.57, 8.09, 2.03], [1.95, 5.93, 2.64], [7.57, 0.67, 3.64]], "Si": [[6.11, 0.59, 2.87], [7.98, 5.32, 8.88], [3.68, 10.63, 9.37], [4.61, 1.68, 7.37], [0.07, 2.32, 2.54], [8.84, 0.88, 9.08], [6.59, 10.33, 10.64], [0.85, 2.29, 5.45], [8.39, 10.09, 4.22], [6.98, 7.51, 7.07], [3.49, 3.82, 5.3], [2.53, 5.81, 7.34], [6.62, 7.43, 4.22], [4.54, 9.52, 6.86], [10.43, 0.9, 0.67], [4.2, 9.19, 3.88], [0.77, 6.93, 3.21], [4.72, 3.49, 2.58], [1.9, 4.55, 1.81], [2.47, 4.04, 9.7], [9.94, 8.93, 1.84], [6.94, 5.05, 0.88], [8.66, 5.35, 3.16], [0.1, 4.14, 7.81], [7.2, 2.78, 7.35], [9.43, 9.44, 6.95], [7.78, 7.53, 0.1]]}}, "density": {"method": "The volume that VASP's r²SCAN+rVV10 gave after the learned potential's quench.", "known_error": "It was 4% from the measured density (root mean square) in 45 oxide glasses and dense films.", "g_per_cm3": 2.38}, "thermal_conductivity": {"method": "Calculated by the harmonic theory of Allen and Feldman, in r²SCAN+rVV10 without spin, by our plane-wave PAW DFT code. That relaxed the cell's atoms again at its volume, to 0.003 eV/Å, and found its force constants by perturbation theory, at 500 eV and Γ. They were interpolated to 4×4×4 wavevectors, with the long-ranged forces of the Born charges. A mode's diffusivity sums its couplings to the others by the heat flux, and we gave that sum's delta function a Gaussian's standard deviation of 1.5 meV, which is four spacings of the lower half of the modes. The modes have Bose–Einstein statistics, and the structure is frozen at every temperature. Anharmonicity, the long free paths of sound waves, any electrons' heat and a film's interfaces are left out.", "known_error": "It usually reads low, and it failed its check on films. For about 55 bulk oxide glasses at room temperature, it gave a median 0.8 of the measured value, and 0.65 to 1.1 for eight in ten. About a quarter of those were measured as diffusivities, which we multiplied by our own heat capacities. For 19 oxide and nitride films the median was 0.8 too, but that range was 0.5 to 1.6, and it predicted the changes between one laboratory's films no better than assuming none. In–Zn and In–Ga–Zn oxides read 0.45 to 0.75, and no oxide of Hf or Zr could be checked. Other temperatures are nearly unchecked, and the cold values can be much lower still, as Si₃N₄'s was at 100 K.", "at_300_k_w_per_m_k": 0.973, "along_x_y_and_z_at_300_k_w_per_m_k": [0.858, 0.949, 1.11], "by_temperature_w_per_m_k": {"100 K": 0.455, "150 K": 0.653, "200 K": 0.794, "250 K": 0.897, "300 K": 0.973, "400 K": 1.08, "500 K": 1.14, "600 K": 1.19}}, "dielectric_response": {"method": "Perturbation theory in r²SCAN+rVV10 by our DFT code, on a shifted 2×2×2 mesh, with the ions' part from the harmonic modes at Γ. One soft mode can dominate that part in a cell.", "known_error": "These weren't themselves checked against measurements. In 356 oxide cells both constants were a median 2% above those of a method in VASP, whose static constant erred by about 25% against measured oxides. That one was 1.6 to 1.8 times too high for five of nine films with much La or Zr, and only 0.4 to 0.6 of the four highest measured constants, those of Nb₂O₅, SrTa₂O₆, LaLuO₃ and a bismuth borate.", "electronic_dielectric_constant": 2.32, "static_dielectric_constant": 5.11, "mean_born_charges_e": {"Li": 1.07, "O": -1.64, "Si": 3.19}}, "run_times": ["r²SCAN+rVV10 relaxation, perturbation theory with a field and Allen–Feldman sums in our DFT code (96 atoms): 326 s on 16 vCPUs (AMD EPYC)."]}